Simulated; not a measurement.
{"fragment": "C2H4", "formula": "C2H4", "face": "CoSi₂(111)", "about": "Part of a network of reactions for the thermal atomic layer deposition of CoSi2 on itself. The slab was cut from the crystal at rev-vdW-DF2's lattice (a = 5.349 Å), and is 10.7 Å thick, with its lowest 50% of atoms held and Si outermost. In rev-vdW-DF2 it had the lowest surface energy of 18 endings of 9 low-index faces that aren't polar, each in its smallest cell, at chemical potentials midway between those of the film's equilibria with its two neighbouring solids. In rev-vdW-DF2's tests of this slab with Cl, CO and an adatom, a finer k-mesh than the energies' moved an energy of adsorption by up to 0.02 eV (1.6%), a wider cell (where the site was the same) by 0.01 eV (1.2%), and more held layers by 0.09 eV (7.5%), where the percentages are of those energies' mean size.", "method": "Plane-wave PAW DFT. rev-vdW-DF2 made the structures and vibrations, from starts that learned potentials proposed, and r²SCAN+rVV10, optB88-vdW and RPBE are single points on those structures. optB88-vdW is close kin to rev-vdW-DF2, so their agreement shows little, and RPBE has no dispersion, so it binds large fragments too weakly. A star marks what is adsorbed. Each fragment is alone in its cell on a clean face, where a film that grows is crowded and rough. Energies are electronic, with no zero-point energy unless they say so. The slab is Co36Si72, with its lowest 54 atoms held, in a cell of 1.12 nm² by 27.5 Å, with a dipole correction. Its k-mesh is 2×2 shifted for structures and 3×3 shifted for energies, which are extrapolated from a Gaussian smearing of 0.2 eV. Each energy had a search for lower electronic states. rev-vdW-DF2's also tested for a magnet, and the other methods have spin only where it found one. Free molecules and solids were relaxed in rev-vdW-DF2 too, in cells and meshes of their own, and each method has one cutoff for them and the slab. Atoms count as bonded within 1.22 times the sum of their covalent radii plus 0.1 Å, and hollows of different stacking aren't told apart. Wavenumbers are with the slab held still, so by the reduced mass the stretch of a bond to one of its atoms is too low, by up to about half where that atom is much the lighter.", "search": "The learned potential PET-MAD relaxed 40 starts, which were made by docking it at random sites. It then tried 16 changes to the lowest. Another learned potential relaxed 96 more starts. DFT relaxed 3 of the proposed structures.", "known_errors": ["Against 9 binding energies of H, O and small molecules on Ru, Rh and Ir, derived from measurements, the mean absolute error was 0.33 eV (29% of the mean size) in rev-vdW-DF2, 0.49 (43%) in r²SCAN+rVV10, 0.33 (29%) in optB88-vdW and 0.29 (25%) in RPBE. In rev-vdW-DF2, all of them were too strong. RPBE's error is mostly that of NH₃ and two alkanes, which it binds too weakly or not at all. In rev-vdW-DF2, 7 differences between them of over 0.2 eV (0.61 on average) were 25% off, and 100% had the right sign. So rev-vdW-DF2 missed our pass mark (0.2 eV and 25%, with differences under 50% off and 85% right in sign). Trends between faces are barely tested. No measured case had a halogen, a precursor or a large ligand, or was on Mo or a compound.", "A random 75 early fragments were searched again, about three times as hard and from another seed. In rev-vdW-DF2 that found a state over 0.1 eV lower (3% of a mean formation energy) in 6 of them, by at most 0.8 eV. The larger ones among them had had about 50 to 65 starts on PET-MAD, where later ones have 112."], "adsorption_energy_eV": {"reaction": "C2H4(g) → C2H4*", "rev-vdW-DF2": -0.76, "r²SCAN+rVV10": -1.09, "optB88-vdW": -0.63, "RPBE": -0.1, "range": "0.99 eV, 153% of their mean size (0.46 eV without RPBE)", "signs": "agree"}, "formation_energy_eV": {"reaction": "2 CH4(g) → C2H4* + 2 H2(g)", "rev-vdW-DF2": 1.59, "r²SCAN+rVV10": 1.53, "optB88-vdW": 1.69, "RPBE": 2.32, "range": "0.79 eV, 44% of their mean size (0.16 eV without RPBE)", "signs": "agree"}, "desorption": {"about": "Whole, by detailed balance with an ideal gas, assuming that every collision sticks with no barrier, on 15 sites a nm². It may react sooner. The adsorbate's atoms vibrate harmonically on a rigid slab, with imaginary modes and those under 50 cm⁻¹ raised to that, which understates the entropy of what is loosely bound.", "°C": [200, 300, 400], "rev-vdW-DF2_zero_point_change_on_adsorbing_eV": 0.05, "free_energy_of_adsorption_at_10_Pa_eV": {"rev-vdW-DF2": [0.49, 0.74, 1.0], "r²SCAN+rVV10": [0.17, 0.42, 0.67], "optB88-vdW": [0.63, 0.88, 1.13]}, "log10_rate_constant_per_s": {"rev-vdW-DF2": [9.4, 10.7, 11.6], "r²SCAN+rVV10": [5.9, 7.8, 9.1], "optB88-vdW": [10.8, 11.9, 12.6], "range": [4.9, 4.1, 3.5]}, "unbound_at_this_structure_or_too_weakly_bound_for_a_rate_in": ["RPBE"]}, "in_rev-vdW-DF2": {"bonded": "C to 1 Co and 1 Si (×2)", "bonds_to_the_slab_Å": {"C1–Co(s)": [2.1], "C1–Si(s)": [2.15], "C4–Co(s)": [2.1], "C4–Si(s)": [2.15]}, "own_bonds_Å": {"C1–H2": 1.1, "C1–H3": 1.1, "C1–C4": 1.5, "C4–H5": 1.1, "C4–H6": 1.1}, "bader_charge_e": -0.64, "bader_charges_e": {"C1": -0.42, "H2": 0.05, "H3": 0.05, "C4": -0.42, "H5": 0.05, "H6": 0.05}, "work_function_eV": {"clean": 5.15, "with_it": 4.57}, "d_band_centre_of_the_bonded_atoms_when_clean_eV": -1.26, "largest_move_of_a_slab_atom_Å": 0.33, "wavenumbers_cm-1": "151 160 200 349 468 662 758 875 957 1050 1066 1180 1373 1387 2906 2913 3019 3032", "poses_and_their_eV_above_it_on_the_structures_mesh": [["C to 1 Co and 1 Si (×2)", 0.0], ["C to 1 Co and 1 Si; C to 1 Si", 0.1]], "structure_Å": "C1 0.00 0.00 1.57; H2 -0.48 0.90 1.98; H3 -0.38 -0.90 2.08; C4 1.50 0.00 1.57; H5 1.98 0.90 1.98; H6 1.89 -0.90 2.08; Co(s) 0.76 0.36 -0.35; Si(s) -1.23 -0.74 -0.03; Si(s) 2.74 -0.74 -0.03"}, "run_times": ["a search for a fragment's poses with the learned potential PET-MAD (114 atoms): 171 s on 16 vCPUs (AMD EPYC).", "relaxations with a learned potential, and not DFT (114 atoms): 14 s on one shared H100.", "rev-vdW-DF2 relaxation of a slab, 4 runs (108 to 114 atoms): 32 to 438 s each on 16 vCPUs (AMD EPYC).", "rev-vdW-DF2 single point on a slab, with a search for lower electronic states, 4 runs (108 to 114 atoms): 19 to 516 s each on 16 vCPUs (AMD EPYC).", "r²SCAN+rVV10 single point on a slab, with a search for lower electronic states, 2 runs (108 to 114 atoms): 115 to 234 s each on 16 vCPUs (AMD EPYC).", "optB88-vdW single point on a slab, with a search for lower electronic states, 2 runs (108 to 114 atoms): 45 to 78 s each on 16 vCPUs (AMD EPYC).", "RPBE single point on a slab, with a search for lower electronic states, 2 runs (108 to 114 atoms): 34 to 58 s each on 16 vCPUs (AMD EPYC).", "rev-vdW-DF2 force constants of an adsorbate by finite differences in the DFT code (114 atoms): 692 s on 16 vCPUs (AMD EPYC)."]}